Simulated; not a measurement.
{"material": "amorphous In₇₄Ga₂₆ oxide", "nominal_atomic_percent": {"Ga": 10.4, "In": 29.6, "O": 60.0}, "how_its_cells_were_made": "The learned potential PET-MAD-S 1.6 cooled 6 melts of about 100 atoms (starting temperature 3300 to 4000 K) at 73 to 240 K/ps, with its pressure corrected to DFT's, to 45% of their starting temperature, and then to 300 K in a few ps. VASP, in r²SCAN+rVV10 without spin, then relaxed each glass's atoms and volume at 0 K. Springs kept the hot anions from pairing. So fast a quench leaves more disorder than a real glass has, and the composition may really crystallise or unmix.", "cell": "Number 1 of 6. One cell's values scatter about the glass's.", "atoms_in_the_cell": {"Ga": 10, "In": 30, "O": 60}, "structure": {"method": "A learned potential's quench, last relaxed in r²SCAN+rVV10 by our DFT code.", "cubic_cell_side_angstrom": 10.883, "positions_angstrom": {"Ga": [[5.45, 3.28, 3.8], [10.44, 1.61, 2.21], [10.24, 5.61, 5.71], [4.17, 1.65, 9.53], [8.91, 10.07, 10.85], [3.27, 10.1, 6.53], [0.55, 5.67, 2.44], [3.48, 4.65, 5.76], [4.68, 6.37, 3.54], [10.37, 2.84, 8.01]], "In": [[8.62, 8.01, 8.05], [6.47, 9.06, 5.32], [0.88, 0.52, 9.82], [6.25, 10.11, 8.49], [6.28, 2.31, 6.63], [0.79, 8.21, 8.71], [9.3, 0.16, 7.31], [3.03, 1.54, 1.76], [4.26, 7.52, 7.61], [1.07, 9.43, 1.57], [7.09, 8.14, 2.41], [2.85, 6.53, 0.52], [8.61, 5.05, 8.41], [5.42, 4.6, 8.62], [9.35, 9.45, 3.77], [3.89, 9.59, 3.16], [0.9, 0.25, 4.56], [0.34, 3.87, 0.01], [6.2, 7.15, 10.49], [7.74, 1.93, 9.98], [8.09, 4.5, 2.49], [9.18, 2.38, 4.75], [1.57, 5.24, 7.99], [4.9, 4.05, 0.9], [7.19, 5.83, 5.55], [2.38, 2.13, 7.28], [1.65, 7.57, 5.07], [6.9, 1.02, 2.48], [4.28, 9.8, 0.15], [9.53, 6.97, 0.54]], "O": [[0.16, 9.43, 10.45], [8.83, 6.47, 6.64], [5.32, 8.1, 3.64], [7.01, 6.33, 8.82], [7.13, 1.12, 8.1], [0.4, 1.26, 7.79], [8.8, 2.36, 2.63], [5.1, 10.21, 6.63], [1.91, 6.67, 9.53], [9.82, 6.67, 9.39], [3.93, 3.13, 2.76], [6.38, 3.5, 10.17], [2.44, 10.84, 0.32], [0.5, 9.0, 4.06], [9.47, 0.52, 9.56], [9.71, 0.17, 5.16], [8.07, 7.72, 4.26], [5.78, 8.61, 0.94], [2.82, 0.67, 8.69], [2.57, 8.75, 7.57], [5.38, 0.39, 10.04], [7.57, 6.28, 1.27], [5.84, 7.28, 6.29], [7.28, 10.13, 3.57], [3.58, 2.66, 0.04], [2.48, 0.68, 5.81], [10.35, 10.68, 2.24], [3.26, 6.1, 4.67], [4.72, 3.38, 5.49], [0.42, 5.97, 4.21], [3.02, 8.46, 1.47], [8.88, 8.77, 1.39], [0.51, 7.3, 1.52], [0.29, 2.16, 3.85], [3.16, 8.99, 5.0], [8.86, 4.6, 4.58], [9.0, 2.26, 6.8], [7.7, 9.56, 6.94], [4.85, 0.25, 2.11], [4.94, 8.54, 9.27], [6.81, 2.08, 4.57], [4.6, 5.68, 10.24], [1.2, 3.48, 9.05], [1.94, 3.88, 6.33], [9.95, 4.92, 1.47], [6.45, 3.21, 2.11], [3.77, 5.5, 7.47], [0.57, 1.94, 0.71], [6.11, 5.18, 3.89], [10.38, 4.52, 7.25], [7.82, 0.58, 0.68], [10.3, 9.19, 7.59], [0.77, 6.73, 6.73], [2.21, 0.01, 2.94], [7.78, 9.02, 9.71], [9.36, 3.41, 9.57], [4.52, 2.68, 8.02], [6.94, 4.28, 7.13], [1.73, 4.85, 1.27], [4.38, 5.9, 1.84]]}}, "density": {"method": "The volume that VASP's r²SCAN+rVV10 gave after the learned potential's quench.", "known_error": "It was 4% from the measured density (root mean square) in 45 oxide glasses and dense films.", "g_per_cm3": 6.57}, "thermal_conductivity": {"method": "Calculated by the harmonic theory of Allen and Feldman, in r²SCAN+rVV10 without spin, by our plane-wave PAW DFT code. That relaxed the cell's atoms again at its volume, to 0.003 eV/Å, and found its force constants by perturbation theory, at 500 eV and Γ. They were interpolated to 4×4×4 wavevectors, with the long-ranged forces of the Born charges. A mode's diffusivity sums its couplings to the others by the heat flux, and we gave that sum's delta function a Gaussian's standard deviation of 1 meV, which is four spacings of the lower half of the modes. The modes have Bose–Einstein statistics, and the structure is frozen at every temperature. Anharmonicity, the long free paths of sound waves, any electrons' heat and a film's interfaces are left out.", "known_error": "It usually reads low, and it failed its check on films. For about 55 bulk oxide glasses at room temperature, it gave a median 0.8 of the measured value, and 0.65 to 1.1 for eight in ten. About a quarter of those were measured as diffusivities, which we multiplied by our own heat capacities. For 19 oxide and nitride films the median was 0.8 too, but that range was 0.5 to 1.6, and it predicted the changes between one laboratory's films no better than assuming none. In–Zn and In–Ga–Zn oxides read 0.45 to 0.75, and no oxide of Hf or Zr could be checked. Other temperatures are nearly unchecked, and the cold values can be much lower still, as Si₃N₄'s was at 100 K.", "at_300_k_w_per_m_k": 0.788, "along_x_y_and_z_at_300_k_w_per_m_k": [0.774, 0.787, 0.803], "by_temperature_w_per_m_k": {"100 K": 0.44, "150 K": 0.582, "200 K": 0.679, "250 K": 0.744, "300 K": 0.788, "400 K": 0.841, "500 K": 0.869, "600 K": 0.886}}, "dielectric_response": {"method": "Perturbation theory in r²SCAN+rVV10 by our DFT code, on a shifted 2×2×2 mesh, with the ions' part from the harmonic modes at Γ. One soft mode can dominate that part in a cell.", "known_error": "These weren't themselves checked against measurements. In 356 oxide cells both constants were a median 2% above those of a method in VASP, whose static constant erred by about 25% against measured oxides. That one was 1.6 to 1.8 times too high for five of nine films with much La or Zr, and only 0.4 to 0.6 of the four highest measured constants, those of Nb₂O₅, SrTa₂O₆, LaLuO₃ and a bismuth borate.", "electronic_dielectric_constant": 4.36, "static_dielectric_constant": 16.3, "mean_born_charges_e": {"Ga": 2.9, "In": 3.27, "O": -2.12}}, "notes_on_the_results": {"remarks": ["2 of the 6 melts showed Bragg peaks at first, and ended amorphous only when cooled again, faster."]}, "run_times": ["r²SCAN+rVV10 relaxation, perturbation theory with a field and Allen–Feldman sums in our DFT code (100 atoms): 651 s on 16 vCPUs (AMD EPYC)."]}